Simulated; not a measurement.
{"formula": "K4NaNi3F12", "space_group": "Im-3m", "property": "orbital make-up of the electronic states", "method": {"name": "r²SCAN+U (U = 2.4 eV on Ni), with Löwdin's projections of the states", "program": "our DFT code", "known_error": "In our tests on eleven compounds of Cr to Ni, VASP's U, which acts on other orbitals than our DFT code's, gave the d states 1 to 9 points more of the valence edge, in one made the lowest empty state another band's, and moved the d states' centre up by up to 0.4 eV and the anion's p down by up to 0.6 in the five where those were compared, while another choice of orbitals often changes a share by 10 to 60% of itself."}, "notes": ["Our DFT code projects the states on free atoms' orbitals, made orthogonal by Löwdin's method, and our own script averages over energy, so counts and shares are approximate.", "A shell's centre is the mean energy of the middle 80% of its filled states, over all its element's atoms, and its marks are the means around their 10% and 90% points. Its count includes its share of the bonds, so a formally empty shell has one too.", "What a shell has below the lowest energy that is counted, as in the 2s bands of N, O and F, is left out, so its count can be short.", "Energies are from the Fermi level, and states are counted down to −12 eV, or −17 for K 3p. A shell may have gaps between its marks, so its centre is a mean and needn't be a level. Weight in a distant band can pull a mark far out, and the centre too.", "The U lowers the filled states of the shell that it acts on and raises the empty ones, so these figures depend on its size.", "Densities of states are of both spins, and are converged to about 5%, except beside narrow peaks and in dips. Those at the Fermi level are averaged over about 0.1 eV, so beside a steep edge they take in its tail.", "The empty d shell of K isn't projected on, though those of Ca, Sr and Ba are. So the other atoms' figures take in part of that weight, and can read up to about a fifth higher than they would beside one of those three.", "The rest of the states lies in shells that aren't named, such as most elements' outer s, or in no orbital, as between the atoms. Most metals' empty p shells aren't projected on, so their neighbours' counts and shares take in part of that weight.", "The remaining notes are on the crystal's structure and ground state.", "A non-collinear magnetic order, of which none was calculated, may be lower.", "r²SCAN+U can choose the wrong magnetic order, or give one to a crystal that really has none."], "caution": "The crystal's structure or ground state is in some doubt; see the notes after the results.", "structure": {"cell": {"a": 8.078}, "sites": [["K", "8c", 0.25, 0.25, 0.25], ["Na", "2a", 0, 0, 0], ["Ni", "6b", 0, 0.5, 0.5], ["F", "12d", 0.25, 0, 0.5], ["F", "12e", 0.2684, 0, 0]], "relaxed_in": "r²SCAN+U (U = 2.4 eV on Ni)", "starting_structure": "a calculated one from the Alexandria database"}, "values": {"filled_shells": {"K 3p": {"electrons_per_atom": 6.0, "centre_eV": -10.89, "lower_mark_eV": -11.0, "upper_mark_eV": -10.8}, "Ni 3d": {"electrons_per_atom": 8.0, "centre_eV": -2.6, "lower_mark_eV": -5.1, "upper_mark_eV": -0.8}, "F 2p": {"electrons_per_atom": 5.7, "centre_eV": -2.94, "lower_mark_eV": -4.8, "upper_mark_eV": -1.4}}, "states_at_the_fermi_level_per_eV_per_atom": 0.22, "mean_states_per_eV_per_atom_in_ranges_from_the_fermi_level": {"−1.5 to 0 eV": 0.57, "−0.3 to 0 eV": 0.17, "0 to 0.3 eV": 0.16, "0 to 1.5 eV": 0.033}, "shares_at_the_fermi_level_percent": {"F 2p": 55, "Ni 3d": 43, "the rest": 2}, "states_at_the_fermi_level_per_eV_per_atom_of_its_element": {"Ni 3d": 0.64, "F 2p": 0.21}}, "ground_state": {"method": "r²SCAN+U", "program": "our DFT code", "energy_above_hull_meV_per_atom": 19, "magnetic_order": "antiferromagnetic"}, "notes_on_the_results": {"notes": ["Within 1.5 eV of the Fermi level the density of states, per eV and atom and averaged over about 0.1 eV, is highest (1.44) at −1.45 eV. It stays above half of that from −1.68 to −1.27 eV, which reaches beyond those 1.5 eV. Within 1.5 eV of the Fermi level it is lowest (0.000) at the upper end of that range.", "The remaining notes are on the crystal's structure and ground state.", "In its magnetic order, a distortion strains the crystal by up to 0.9% and shifts atoms by up to 0.01 Å, which is averaged out in the structure that is given.", "The electrons with a U may settle in several states, and this is the lowest that a search found in this cell.", "The ground state's Fermi level lies about 0.2 eV below a gap of about 3.2 eV, with 2 holes between them for every 40 atoms. A functional without exact exchange, or a high symmetry, can spread out a carrier that the real crystal traps.", "The crystal comes out as a metal with its U, which suits insulators: a U favours moments, and an order of charges or orbitals that would open a gap can be missed."]}, "run_times": {"this_property": ["Our DFT code, r²SCAN+U single point with density of states (40 atoms, 5×5×5 k-mesh, 8×8×8 k-mesh for the density of states, spin-polarised): 2.6 min on 16 vCPUs (Intel Xeon)."]}}